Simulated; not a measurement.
{"formula": "WOF3", "space_group": "P2_12_12_1", "property": "refractive index and optical absorption", "method": {"name": "r²SCAN+U by independent particles, moved to HSE06's gap, without excitons, local fields, phonons or spin–orbit coupling", "program": "dft", "known_error": "We have no test on magnets, and in our tests on 54 other crystals with direct gaps over 1.2 eV, it missed the refractive index measured below the gap by 3% on average."}, "notes": ["Those differ slightly, which adds to the error of any difference between the runs, and can by itself fail a check.", "In a magnet one shift for all transitions is crude, and those within an ion's own shell, which colour many such crystals, are missing. If p, d or f levels of W form a band edge, spin–orbit coupling mixes them, which can brighten a weak or forbidden transition, though not one that parity forbids, and can shrink the spread between polarisations.", "Spin–orbit coupling, which is left out, may change the gap and this spectrum.", "The onsets share the error of HSE06's gap. In our one test on a magnet of a 4d or 5d metal HSE06's gap was about 2 eV wider than the measured one, and in 44 magnetic insulators of 3d metals it missed by 0.7 eV on average.", "Coordinates of k are in the reciprocal axes of the conventional cell.", "The remaining notes are on the crystal's structure and ground state.", "The gap in r²SCAN+U may be too narrow, but a U on Mo or W can also open a gap in a crystal that is really a metal.", "The magnetic orders were compared without spin–orbit coupling, which is strong on W, and can change which is lowest.", "r²SCAN+U can choose the wrong magnetic order, or give one to a crystal that really has none.", "A U can give moments to a compound with one d electron that really has none, as it does the metal SrVO₃, and VO₂, whose ions really pair."], "caution": "Some of these results are doubtful; see the notes after them.", "structure": {"cell": {"a": 5.103, "b": 5.556, "c": 9.226}, "sites": [["W", "4a", 0.1521, 0.1273, 0.1424], ["O", "4a", 0.0152, 0.3785, 0.2418], ["F", "4a", 0.0287, 0.898, 0.7407], ["F", "4a", 0.1714, 0.6447, 0.4978], ["F", "4a", 0.2606, 0.8948, 0.0098]], "relaxed_in": "r²SCAN+U (U = 3 eV on W)", "starting_structure": "a calculated one from the Alexandria database"}, "values": {"refractive_index_at_long_wavelengths": 2.02, "electronic_permittivity": 4.07, "refractive_index_at_589_nm": 2.26, "refractive_index_at_589_nm_by_polarisation": {"along a": 2.06, "along b": 2.54, "along c": 2.15}, "birefringence_at_long_wavelengths": 0.299, "birefringence_at_589_nm": 0.478, "abbe_number": null, "onset_of_direct_absorption_at_1_per_μm_eV": 2.03, "onset_above_band_gap_eV": 0.86, "onset_of_direct_absorption_at_10_per_μm_eV": 2.61, "direct_absorption_at_589_nm_per_μm": 0.66, "efficiency_of_an_ideal_solar_cell_0.5_μm_thick_by_direct_absorption_percent": 9.0}, "ground_state": {"method": "r²SCAN+U", "program": "dft", "energy_above_hull_meV_per_atom": 0, "magnetic_order": "antiferromagnetic"}, "notes_on_the_results": {"notes": ["Every transition is moved down by 0.18 eV, which makes the least direct gap 1.17 eV, as in HSE06. That is also its band gap.", "The transition across r²SCAN+U's least direct gap, at the zone-boundary point k = (0, 0, 0.5), is forbidden or nearly so: its Kane energy 2|p|²/m is under 0.01 eV. The first transition at that point whose mean Kane energy is 1 eV or more lies 2.53 eV higher.", "Direct absorption that is under 1 per μm, but can still matter in a thick piece, begins at the least direct gap of 1.17 eV.", "Some polarisation reaches 1 per μm at 2.01 eV, but from 2.15 to 2.53 eV none does, and only at 2.58 eV do they all. By axis, it is first reached at 2.55 eV along a, 2.58 eV along b and 2.01 eV along c. In between, the strongest absorption falls back to 0.70 per μm, at 2.40 eV.", "Up to 8 eV, the mean ε₂, smoothed, has peaks of 8.0 at 2.8 eV, 1.5 at 3.8 eV, 1.6 at 4.5 eV and 4.7 at 5.9 eV.", "Light of 589 nm lies above the direct gap, so the index there is the real part of a complex one, which we haven't tested and which can change fast with the wavelength. The mean index rises by 0.6843 from 656 to 486 nm, for an Abbe number of 1.8, which doesn't count, since the crystal absorbs at or near those wavelengths.", "Sunlight (AM1.5G) offers 41.2 mA/cm² above the band gap of 1.17 eV, of which a film 500 nm thick on a mirror, with no reflection at its front, absorbs 11.5. With only the radiative loss of a perfect absorber with that gap, a film's efficiency would be 9.0%.", "A weaker band lies below the main absorption, and the onset at 1 per μm may be either's."]}, "run_times": {"this_property": ["HSE06 single point (20 atoms, 32 k-points, spin-polarised): 73 s on 16 vCPUs (AMD EPYC).", "PBEsol+U single point, 2 runs (20 atoms, 12 k-points, spin-polarised): 12 to 13 s each on 4 vCPUs (AMD EPYC).", "PBEsol+U search for the lowest filling of the orbitals (20 atoms, 12 k-points, spin-polarised, light settings): 67 s on 4 vCPUs (AMD EPYC).", "HSE06 single point (20 atoms, 32 k-points, spin-polarised): 3.1 min on 16 vCPUs (AMD EPYC).", "r²SCAN+U single point with independent-particle optics, 2 runs (20 atoms, 168 k-points, spin-polarised): 98 s (1 k-point for the optics, 46 empty bands) and 18 min (78 empty bands) on 16 vCPUs (AMD EPYC).", "Together these used 6.5 vCPU-hours."]}}